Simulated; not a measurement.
{"formula": "Sr2PdSb2", "space_group": "C2/m", "property": "orbital make-up of the electronic states", "method": {"name": "r²SCAN+rVV10, with Löwdin's projections of the states", "program": "our DFT code", "known_error": "In our tests on 61 crystals, our DFT code and VASP agreed within 0.05 eV on a centre and 1 point on a share nine times in ten, but another choice of orbitals often changes a share by 10 to 60% of itself, and typically moves a centre by 0.1 eV, or by 0.3 for an early metal's d and 0.7 for a metal's p."}, "notes": ["Our DFT code projects the states on free atoms' orbitals, made orthogonal by Löwdin's method, and our own script averages over energy, so counts and shares are approximate.", "A shell's centre is the mean energy of the middle 80% of its filled states, over all its element's atoms, and its marks are the means around their 10% and 90% points. Its count includes its share of the bonds, so a formally empty shell has one too.", "Energies are from the Fermi level, and states are counted down to −12 eV, or −17 for Sb 5s and Sb 5p. A shell may have gaps between its marks, so its centre is a mean and needn't be a level. Weight in a distant band can pull a mark far out, and the centre too.", "Densities of states are of both spins, and are converged to about 5%, except beside narrow peaks and in dips. Those at the Fermi level are averaged over about 0.1 eV, so beside a steep edge they take in its tail.", "The rest of the states lies in shells that aren't named, such as most elements' outer s, or in no orbital, as between the atoms. Most metals' empty p shells aren't projected on, so their neighbours' counts and shares take in part of that weight.", "The empty d shell of Sr is projected on for the shares, and not for the counts.", "The d shell of Sr is wide enough to take in part of the neighbours' states, so its weight at the Fermi level can be too high.", "These states are calculated without spin–orbit coupling, which would split Sb 5p."], "values": {"filled_shells": {"Pd 4d": {"electrons_per_atom": 9.6, "centre_eV": -3.08, "lower_mark_eV": -4.2, "upper_mark_eV": -1.8}, "Sb 5s": {"electrons_per_atom": 1.7, "centre_eV": -9.76, "lower_mark_eV": -10.9, "upper_mark_eV": -6.6}, "Sb 5p": {"electrons_per_atom": 4.2, "centre_eV": -2.88, "lower_mark_eV": -4.7, "upper_mark_eV": -1.0}}, "states_at_the_fermi_level_per_eV_per_atom": 0.32, "mean_states_per_eV_per_atom_in_ranges_from_the_fermi_level": {"−1.5 to 0 eV": 0.33, "−0.3 to 0 eV": 0.14, "0 to 0.3 eV": 0.47, "0 to 1.5 eV": 0.48}, "shares_at_the_fermi_level_percent": {"Sb 5p": 48, "Sr 4d": 32, "Pd 4d": 7, "Sb 5s": 3, "the rest": 10}, "states_at_the_fermi_level_per_eV_per_atom_of_its_element": {"Sr 4d": 0.25, "Pd 4d": 0.12, "Sb 5s": 0.024, "Sb 5p": 0.37}}, "structure": {"cell": {"a": 11.715, "b": 4.706, "c": 11.923, "beta": 117.06}, "sites": [["Sr", "4i", 0.0898, 0, 0.3993], ["Sr", "4i", 0.3003, 0, 0.8595], ["Pd", "4i", 0.4329, 0, 0.1868], ["Sb", "4i", 0.0388, 0, 0.9027], ["Sb", "4i", 0.3692, 0, 0.379]], "relaxed_in": "r²SCAN+rVV10", "starting_structure": "a calculated one from the Alexandria database"}, "ground_state": {"method": "r²SCAN+rVV10", "program": "our DFT code", "energy_above_hull_meV_per_atom": 37, "magnetic_order": "none"}, "notes_on_the_results": {"notes": ["Within 1.5 eV of the Fermi level the density of states, per eV and atom and averaged over about 0.1 eV, is highest (0.63) at the lower end of that range. Within 1.5 eV of the Fermi level it is lowest (0.091) at −0.25 eV."]}, "run_times": {"this_property": ["Our DFT code, r²SCAN+rVV10 single point with density of states, 2 runs (10 atoms, 8×8×8 k-mesh, 16×16×16 k-mesh for the density of states): 2.2 to 3.4 min each on 16 vCPUs (AMD EPYC).", "Of these, the runs added for the analysis of the shells (methods run: r²SCAN+rVV10) used 35 vCPU-minutes.", "Of these, the runs added for the analysis of the Fermi level (methods run: r²SCAN+rVV10) used 55 vCPU-minutes.", "A calculation may also rest on runs that weren't added for it."]}}